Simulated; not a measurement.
{"formula": "Ba2PbB2S6", "space_group": "C2/m", "property": "effective masses", "method": {"name": "r²SCAN+rVV10 without spin–orbit coupling or phonons, as the bare bands' conductivity masses, averaged over each edge's carriers at 300 K", "program": "The DFT code and BoltzTraP2 26.3.1", "known_error": "In our tests against HSE06 with spin–orbit coupling, r²SCAN's mean masses were 8% off for the electrons of 12 semiconductors and 13% off for the holes of nine, which were mostly too light."}, "notes": ["A carrier's mass is the harmonic mean over directions.", "The distance to the next band is the least at one k-point, among the states within 0.1 eV of the edge.", "Spin–orbit coupling on its heavy atoms can change the masses markedly.", "Coordinates of k are in the reciprocal axes of the conventional cell.", "The remaining notes are on the crystal's structure and ground state.", "With spin–orbit coupling a gap in r²SCAN+rVV10 is usually too narrow, so it needn't be nearer the real one than the gap without."], "caution": "The crystal's structure or ground state is in some doubt; see the notes after the results.", "structure": {"cell": {"a": 11.527, "b": 6.554, "c": 8.111, "beta": 118.07}, "sites": [["Ba", "4i", 0.206, 0, 0.7089], ["Pb", "2a", 0, 0, 0], ["B", "4i", 0.4621, 0, 0.2601], ["S", "4i", 0.2836, 0, 0.1525], ["S", "8j", 0.0537, 0.2621, 0.3156]], "relaxed_in": "r²SCAN+rVV10", "starting_structure": "a calculated one from the Alexandria database"}, "values": {"electron_mass_mₑ": 0.48, "electron_masses_by_direction_mₑ": {"along b": 0.35, "at 10° from [10−1]": 0.38, "at 12° from [101]": 1.2}, "electron_density_of_states_mass_mₑ": 0.54, "effective_density_of_conduction_states_at_300_K_per_cm3": 9.9e+18, "conduction_bottom_at": "zone-boundary point k = (1, 0, −0.5)", "distance_to_the_next_conduction_band_eV": 1.21, "hole_mass_mₑ": 0.65, "hole_masses_by_direction_mₑ": {"along b": 0.38, "at 4° from c": 0.63, "at 4° from the normal to the bc plane": 2.4}, "hole_density_of_states_mass_mₑ": 1.2, "effective_density_of_valence_states_at_300_K_per_cm3": 3.3e+19, "valence_top_at": "near k = (0.05, 0.51, 0.48)", "distance_to_the_next_valence_band_eV": 0.82}, "ground_state": {"method": "r²SCAN+rVV10", "program": "dft", "energy_above_hull_meV_per_atom": 50, "magnetic_order": "none"}, "notes_on_the_results": {"notes": ["The remaining notes are on the crystal's structure and ground state.", "Spin–orbit coupling narrows the gap in r²SCAN+rVV10 little, if at all. In our tests on such compounds of Pb, Bi or Po, that gap was typically 20 to 30% narrower than HSE06's, which may itself be too wide."]}, "run_times": {"this_property": ["r²SCAN+rVV10 single point with band energies, 6 runs (11 atoms, 36 k-points): from 8 s (bands at 59 k-points) to 15 s (bands at 263 k-points) on 16 vCPUs (Intel Xeon), summing to 75 s.", "r²SCAN+rVV10 single point with band energies (11 atoms, 36 k-points, bands at 1 k-point): 9 s on 4 vCPUs (Intel Xeon).", "BoltzTraP2, band interpolation and Boltzmann transport (11 atoms, 3 bands, 745 irreducible k-points): 22 s on 4 vCPUs (Intel Xeon).", "Together these used 22 vCPU-minutes."]}}